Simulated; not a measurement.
{"formula": "Cs2KMn2Br7", "space_group": "I4/mmm", "property": "magnetic ground state among collinear orders", "method": {"name": "r²SCAN+U+rVV10 (U = 1.7 eV on Mn)", "program": "dft", "known_error": "On oxides and halides with a U in our tests, it told rightly whether a magnet has a net moment or is an antiferromagnet in 158 of 184, missed measured ordered moments by 0.3 μB on average, and gave an order to 10 of 11 that really have none. Its competing phases and elements may have used any of our builds. Put on one zero, their energies agreed within 0.13 meV per atom in nine of ten, but about one magnetic run in fifty ended in another state."}, "notes": ["The moments are spins alone, and a site's is that within a sphere whose radius is about 0.4 of its atom's shortest bond.", "In our tests on five chlorides and bromides, the gap in r²SCAN with a U was up to 1.5 eV too narrow."], "caution": "Some of these results are doubtful; see the notes after them.", "values": {"magnetic_order": "antiferromagnetic", "kind_of_order_is_decided_in_this_method": true, "net_moment_μB_per_formula_unit": 0.0, "site_moments_μB": {"Mn": [4.5, -4.5]}, "list_of_orders": [{"order": "the ground state's order (spins opposed in all of the Mn–Mn pairs at 5.35 Å, all at 5.40 Å and half at 9.38 Å)", "energy_meV_per_magnetic_atom": -30}, {"order": "spins opposed in all of the Mn–Mn pairs at 5.35 Å, none at 5.40 Å and half at 9.38 Å", "energy_meV_per_magnetic_atom": -28}, {"order": "spins opposed in half of the Mn–Mn pairs at 5.35 Å, all at 5.40 Å and half at 9.38 Å", "energy_meV_per_magnetic_atom": -21}, {"order": "spins opposed in half of the Mn–Mn pairs at 5.35 Å, none at 5.40 Å and half at 9.38 Å", "energy_meV_per_magnetic_atom": -15.8}, {"order": "parallel spins", "energy_meV_per_magnetic_atom": 0}]}, "structure": {"cell": {"a": 5.341, "c": 27.936}, "sites": [["Cs", "4e", 0, 0, 0.1804], ["K", "2a", 0, 0, 0], ["Mn", "4e", 0, 0, 0.4038], ["Br", "2b", 0, 0, 0.5], ["Br", "4e", 0, 0, 0.3091], ["Br", "8g", 0, 0.5, 0.0904]], "relaxed_in": "r²SCAN+U+rVV10 (U = 1.7 eV on Mn)", "starting_structure": "a calculated one from the Alexandria database"}, "ground_state": {"method": "r²SCAN+U+rVV10", "program": "dft", "energy_above_hull_meV_per_atom": 43}, "notes_on_the_results": {"notes": ["By their coarse meshes of k-points, the list's energies can be several meV off.", "Spins are opposed in all of the Mn–Mn pairs at 5.34 Å and in all at 5.38 Å. The pairs that Br bridges at over 140° are Mn–Br–Mn at 5.34 Å (173°) and 5.38 Å (180°), all opposed.", "This is the lowest state found from eight collinear starts. The list's distances and energies, per Mn, are from rougher runs with fewer k-points, on the structure relaxed from parallel spins. With the two compared states relaxed and with the full k-points, this state lies 31 meV per Mn below parallel spins. The list leaves out further states, from −8.3 up."]}}